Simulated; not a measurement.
{"material": "amorphous B₀.₇La₀.₃O₁.₅ on monolayer WSe₂", "family": "amorphous insulators on monolayer channels", "design": {"channel": "WSe2", "host": "B", "guest": "La", "share": 0.3, "nitrogen": 0}, "what": "one periodic stack of amorphous B₀.₇La₀.₃O₁.₅ and monolayer WSe₂, with two interfaces", "formula": "La16W12B38H8O85Se24", "method": "A stack is periodic, with one perfect trigonal prismatic sheet of 12 formula units between the two faces of a film of the insulator. The film was melted and quenched alone by the learned potential PET-MAD, with every mass set to 25 u, and four hydrogens on each face, which extra anions balance (two H₂O in an oxide). Restraints kept it within 21 Å, the anions apart, and each hydrogen on an anion near its face. That potential, with D3's dispersion, laid the sheet on the film and set the stack's height. Then r²SCAN+rVV10 relaxed its atoms for up to about eight steps at Γ, and r²SCAN at one other k-point lined up the sheet and the film's middle by the potentials at their atoms. The insulator's edges are medians over 6 cells of the glass alone, which PET-MAD quenched and r²SCAN relaxed. They are from PBE0 with 1/ε∞ of exact exchange, in one snapshot of PET-MAD's zero-point and 300 K vibrations. The sheet is cut from the 2H crystal, as r²SCAN+rVV10 relaxes that. Its edges are the free sheet's in HSE06, each moved as spin–orbit coupling moves r²SCAN's. The code is our DFT code, but for the crystal, the spin–orbit shifts and the glass's ε∞, which are VASP's.", "check_against_measurements": {"summary": "This method failed its check, against 20 barriers for holes by photoemission on MoS₂ and WS₂ of one or more layers. A change of insulator was 1.31 eV off (root mean square), where 0.5 was allowed and predicting no change gives 1.28. The values were 1.0 eV off, and the worst, one each of TiO₂ and ZnO, 2.5 eV. Three changes of channel on silica were 0.95 eV off, against 0.57. Six conduction edges by internal photoemission were from 0.4 eV too low to 1.4 eV too high. These figures are from before hydrogen was tethered to the anions in the melt. The channel's gap, which the barrier for electrons subtracts, is unchecked, as are the density, the permittivity and the bonds.", "properties": {}}, "caveats": ["The barriers rest on the dipoles of the film's faces, which the potential and the assumed amount of hydrogen set, and the standard errors leave that out. The potential feels no long-range field, and nothing keeps a film unpolarised. So a stack's barriers are for the film's middle, between faces whose own can differ by 2 eV. An insulator that is grown on a sheet may meet it quite differently, and its screening of the sheet's gap isn't included.", "A stack has a gap if r²SCAN gives it over 0.3 eV at its one k-point. The others are averaged in, and the mean is unsound if they are the majority.", "By our own rule, a cell is partly crystallised if its cations' strongest Bragg peak is over half a perfect crystal's. Glassy ones have 0.15 to 0.4 of it, and some lie between.", "The hybrid's gaps of these glasses can miss those of real films by about 2 eV either way. Silica's is 9.9 eV against a measured 8.9 (Afanas'ev and Stesmans, 2000).", "The quick quench leaves defects in some films, such as molecules of water, or silicon with under four anions."], "this_stack": {"electron_barrier_ev": 3.064, "hole_barrier_ev": 2.768, "r2scan_gap_at_one_k_point_ev": 2.301}, "mean_of_all_stacks": {"electron_barrier_ev": 2.69, "hole_barrier_ev": 3.142, "percent_with_a_gap": 100.0}, "partly_crystallised": false, "strongest_bragg_peak_of_the_cations": 0.114, "closest_pair_across_without_hydrogen": {"atoms": "Se–O", "angstrom": 3.23}, "hydrogens_on_no_anion": 0, "oxygens_with_two_or_more_hydrogens": 1, "quench_ps": 15.3, "structure_from_learned_potential": {"lattice_angstrom": [[11.424, 0.0, 0.0], [-5.712, 9.894, 0.0], [0.0, 0.0, 27.535]], "sites_fractional": [["W", 0.1797, 0.6642, 0.061], ["Se", 0.8467, 0.3307, 0.0012], ["Se", 0.8471, 0.3309, 0.1218], ["W", 0.3471, 0.9973, 0.0614], ["Se", 0.0128, 0.6636, 0.0008], ["Se", 0.0138, 0.664, 0.1219], ["W", 0.1809, 0.1632, 0.0616], ["Se", 0.8467, 0.8302, 0.001], ["Se", 0.8469, 0.8304, 0.1219], ["W", 0.3478, 0.4975, 0.0618], ["Se", 0.014, 0.1634, 0.0012], ["Se", 0.0142, 0.1634, 0.1212], ["W", 0.5138, 0.8306, 0.0612], ["Se", 0.1806, 0.4964, 0.0013], ["Se", 0.18, 0.4975, 0.1215], ["W", 0.5151, 0.3307, 0.0622], ["Se", 0.1802, 0.9969, 0.001], ["Se", 0.18, 0.9964, 0.1219], ["W", 0.6803, 0.6637, 0.0616], ["Se", 0.3492, 0.3302, 0.0023], ["Se", 0.347, 0.3305, 0.1223], ["W", 0.8464, 0.9965, 0.0613], ["Se", 0.5137, 0.6635, 0.001], ["Se", 0.5137, 0.6644, 0.122], ["W", 0.6798, 0.1638, 0.0616], ["Se", 0.3471, 0.8309, 0.0008], ["Se", 0.347, 0.8302, 0.1213], ["W", 0.8468, 0.4978, 0.0617], ["Se", 0.5139, 0.1645, 0.0012], ["Se", 0.5135, 0.1632, 0.1223], ["W", 0.0133, 0.8299, 0.0614], ["Se", 0.6802, 0.4971, 0.0012], ["Se", 0.6809, 0.4981, 0.1225], ["W", 0.0133, 0.3303, 0.0614], ["Se", 0.6804, 0.9976, 0.0009], ["Se", 0.6802, 0.9968, 0.1218], ["B", 0.1949, 0.3255, 0.5734], ["La", 0.8685, 0.2303, 0.6171], ["B", 0.6507, 0.8389, 0.4859], ["O", 0.3372, 0.1038, 0.6037], ["B", 0.4611, 0.7136, 0.334], ["La", 0.754, 0.6337, 0.3903], ["B", 0.8039, 0.2559, 0.8769], ["La", 0.273, 0.8533, 0.373], ["O", 0.7335, 0.1624, 0.7636], ["O", 0.8068, 0.7231, 0.6673], ["O", 0.7492, 0.3686, 0.7854], ["O", 0.8945, 0.6913, 0.3177], ["B", 0.2954, 0.0692, 0.4693], ["B", 0.7659, 0.4969, 0.7801], ["La", 0.0807, 0.2564, 0.8259], ["O", 0.9815, 0.9196, 0.4615], ["O", 0.9861, 0.6725, 0.6106], ["O", 0.928, 0.3054, 0.8757], ["O", 0.5365, 0.5312, 0.4325], ["La", 0.9964, 0.9428, 0.3246], ["O", 0.5799, 0.7237, 0.5118], ["B", 0.0582, 0.129, 0.4045], ["O", 0.3983, 0.0238, 0.6731], ["O", 0.0233, 0.7274, 0.2451], ["O", 0.5806, 0.9801, 0.6687], ["O", 0.6525, 0.698, 0.2778], ["O", 0.6925, 0.5978, 0.5962], ["O", 0.8863, 0.1507, 0.7072], ["O", 0.2678, 0.5904, 0.6229], ["O", 0.7022, 0.798, 0.8237], ["O", 0.5972, 0.1638, 0.625], ["B", 0.8958, 0.3314, 0.4451], ["B", 0.3448, 0.7999, 0.5567], ["O", 0.8551, 0.4334, 0.6086], ["O", 0.5003, 0.7536, 0.7041], ["B", 0.5785, 0.8861, 0.7014], ["O", 0.399, 0.9005, 0.526], ["O", 0.323, 0.67, 0.542], ["O", 0.2461, 0.4103, 0.4304], ["La", 0.0257, 0.7675, 0.6997], ["B", 0.2951, 0.0256, 0.6465], ["O", 0.3037, 0.8081, 0.6036], ["O", 0.2298, 0.3342, 0.9013], ["O", 0.2611, 0.8239, 0.2393], ["O", 0.6648, 0.3576, 0.5044], ["B", 0.7694, 0.4513, 0.479], ["B", 0.3973, 0.4883, 0.8051], ["O", 0.0584, 0.3508, 0.6715], ["O", 0.0398, 0.3457, 0.7564], ["O", 0.1654, 0.1233, 0.3856], ["O", 0.4654, 0.5357, 0.7614], ["O", 0.8445, 0.0302, 0.5825], ["B", 0.7548, 0.29, 0.7475], ["B", 0.1168, 0.331, 0.4444], ["O", 0.0315, 0.5474, 0.5512], ["O", 0.1978, 0.6956, 0.6796], ["O", 0.795, 0.9431, 0.2837], ["O", 0.5708, 0.8317, 0.318], ["O", 0.5238, 0.2554, 0.3839], ["La", 0.7061, 0.7228, 0.7468], ["B", 0.5836, 0.2348, 0.8541], ["O", 0.8977, 0.017, 0.8092], ["O", 0.4981, 0.0323, 0.3898], ["O", 0.8994, 0.1779, 0.2277], ["B", 0.3484, 0.2258, 0.5899], ["O", 0.6931, 0.9488, 0.7331], ["O", 0.1671, 0.9587, 0.6597], ["La", 0.0304, 0.0335, 0.5348], ["O", 0.9494, 0.8847, 0.7536], ["O", 0.0343, 0.3856, 0.452], ["O", 0.2647, 0.12, 0.5068], ["O", 0.1161, 0.1119, 0.78], ["O", 0.9436, 0.0806, 0.3776], ["O", 0.3026, 0.2968, 0.2936], ["O", 0.1435, 0.3407, 0.2436], ["O", 0.2054, 0.9514, 0.4442], ["O", 0.7737, 0.987, 0.8785], ["B", 0.5687, 0.5903, 0.3062], ["B", 0.5244, 0.0575, 0.6554], ["O", 0.6756, 0.522, 0.8082], ["La", 0.3891, 0.3511, 0.3739], ["O", 0.0826, 0.8367, 0.5443], ["O", 0.2749, 0.4729, 0.8087], ["B", 0.196, 0.267, 0.2693], ["O", 0.7678, 0.3227, 0.701], ["B", 0.6918, 0.8179, 0.3064], ["B", 0.5719, 0.4402, 0.8381], ["B", 0.9937, 0.0006, 0.7787], ["O", 0.8663, 0.4368, 0.4535], ["B", 0.7909, 0.7096, 0.6185], ["O", 0.7959, 0.5838, 0.4775], ["O", 0.58, 0.347, 0.8673], ["B", 0.4914, 0.1413, 0.4069], ["O", 0.7532, 0.8163, 0.3535], ["B", 0.9962, 0.7771, 0.5803], ["O", 0.8536, 0.5974, 0.7525], ["O", 0.7154, 0.1127, 0.5446], ["B", 0.9059, 0.6507, 0.273], ["O", 0.2271, 0.7105, 0.4378], ["B", 0.7712, 0.0883, 0.7354], ["La", 0.2569, 0.5309, 0.7155], ["O", 0.6084, 0.8444, 0.4398], ["O", 0.0222, 0.803, 0.3985], ["La", 0.3857, 0.6461, 0.448], ["La", 0.5251, 0.1365, 0.5385], ["B", 0.9588, 0.546, 0.589], ["La", 0.6545, 0.4001, 0.6454], ["B", 0.0265, 0.2162, 0.242], ["O", 0.585, 0.4682, 0.7122], ["O", 0.3689, 0.7156, 0.3633], ["La", 0.7128, 0.0168, 0.3842], ["O", 0.4736, 0.3248, 0.5774], ["B", 0.1508, 0.8167, 0.2626], ["O", 0.2312, 0.2319, 0.5892], ["O", 0.897, 0.811, 0.5888], ["B", 0.2539, 0.7037, 0.6363], ["La", 0.0576, 0.6724, 0.484], ["B", 0.7667, 0.0281, 0.5449], ["O", 0.2999, 0.4586, 0.563], ["O", 0.4533, 0.5896, 0.3258], ["O", 0.0706, 0.133, 0.263], ["O", 0.1752, 0.8951, 0.3025], ["O", 0.4304, 0.125, 0.4548], ["O", 0.0659, 0.2793, 0.5643], ["O", 0.7635, 0.9535, 0.5041], ["O", 0.8089, 0.5354, 0.2509], ["La", 0.5758, 0.517, 0.5184], ["B", 0.4638, 0.4567, 0.7185], ["B", 0.0644, 0.8985, 0.4343], ["B", 0.7845, 0.9241, 0.8368], ["O", 0.5972, 0.4996, 0.3254], ["O", 0.4568, 0.4504, 0.8418], ["O", 0.3548, 0.4066, 0.6908], ["O", 0.8047, 0.2116, 0.4295], ["B", 0.9964, 0.2861, 0.7127], ["O", 0.4937, 0.142, 0.8233], ["O", 0.6753, 0.2059, 0.879], ["O", 0.0638, 0.1921, 0.4499], ["B", 0.2937, 0.5713, 0.5759], ["H", 0.2352, 0.7622, 0.2124], ["H", 0.7279, 0.4969, 0.2707], ["H", 0.8905, 0.2481, 0.2116], ["H", 0.7743, 0.9665, 0.2527], ["H", 0.5188, 0.0772, 0.8128], ["H", 0.3232, 0.3839, 0.8898], ["H", 0.2203, 0.3897, 0.9258], ["H", 0.7003, 0.9247, 0.8988]]}, "structure_after_r2scan": {"lattice_angstrom": [[11.424, 0.0, 0.0], [-5.712, 9.894, 0.0], [0.0, 0.0, 27.535]], "sites_fractional": [["W", 0.202, 0.6463, 0.0726], ["Se", 0.8685, 0.3126, 0.0122], ["Se", 0.8682, 0.3142, 0.1331], ["W", 0.3688, 0.9794, 0.0732], ["Se", 0.0353, 0.6466, 0.012], ["Se", 0.0354, 0.6454, 0.1333], ["W", 0.202, 0.1456, 0.0736], ["Se", 0.8687, 0.8123, 0.0126], ["Se", 0.8688, 0.812, 0.1342], ["W", 0.3691, 0.4795, 0.0734], ["Se", 0.0356, 0.1457, 0.0128], ["Se", 0.0353, 0.1462, 0.134], ["W", 0.5357, 0.8122, 0.073], ["Se", 0.2023, 0.479, 0.0125], ["Se", 0.202, 0.4801, 0.1337], ["W", 0.5362, 0.3129, 0.0734], ["Se", 0.2021, 0.9797, 0.0126], ["Se", 0.2021, 0.9787, 0.1342], ["W", 0.7018, 0.6455, 0.0733], ["Se", 0.3692, 0.3123, 0.0133], ["Se", 0.3693, 0.3129, 0.1342], ["W", 0.8689, 0.9789, 0.0733], ["Se", 0.5354, 0.6454, 0.0124], ["Se", 0.5355, 0.646, 0.1341], ["W", 0.7018, 0.1458, 0.073], ["Se", 0.3695, 0.8134, 0.0123], ["Se", 0.369, 0.8122, 0.1334], ["W", 0.8682, 0.48, 0.0726], ["Se", 0.5354, 0.1461, 0.0125], ["Se", 0.5356, 0.1457, 0.134], ["W", 0.0356, 0.8126, 0.0732], ["Se", 0.7013, 0.4792, 0.0122], ["Se", 0.7023, 0.4797, 0.1341], ["W", 0.0351, 0.3126, 0.0731], ["Se", 0.7027, 0.9793, 0.0124], ["Se", 0.7022, 0.9791, 0.1338], ["B", 0.191, 0.3297, 0.5696], ["La", 0.8677, 0.2376, 0.6141], ["B", 0.6514, 0.8471, 0.4818], ["O", 0.3394, 0.1148, 0.6045], ["B", 0.4647, 0.7285, 0.3285], ["La", 0.7465, 0.6487, 0.3871], ["B", 0.7609, 0.1747, 0.8659], ["La", 0.2685, 0.8615, 0.3679], ["O", 0.7337, 0.1692, 0.7591], ["O", 0.8027, 0.7301, 0.6656], ["O", 0.7565, 0.3782, 0.7809], ["O", 0.8857, 0.7024, 0.3138], ["B", 0.2892, 0.0749, 0.4663], ["B", 0.7692, 0.5046, 0.7772], ["La", 0.0794, 0.2713, 0.8285], ["O", 0.9754, 0.9309, 0.4552], ["O", 0.9827, 0.6813, 0.6074], ["O", 0.8884, 0.2538, 0.8669], ["O", 0.5283, 0.5381, 0.4301], ["La", 0.9888, 0.9534, 0.318], ["O", 0.5767, 0.733, 0.508], ["B", 0.0488, 0.1375, 0.3989], ["O", 0.4017, 0.0295, 0.672], ["O", 0.0231, 0.7084, 0.2472], ["O", 0.5805, 0.9816, 0.6656], ["O", 0.6431, 0.6954, 0.2709], ["O", 0.6915, 0.606, 0.5936], ["O", 0.8882, 0.1549, 0.7044], ["O", 0.2644, 0.5949, 0.6197], ["O", 0.6937, 0.8079, 0.8235], ["O", 0.5981, 0.1678, 0.6226], ["B", 0.8835, 0.337, 0.4393], ["B", 0.3394, 0.8036, 0.5533], ["O", 0.8569, 0.4424, 0.6054], ["O", 0.5025, 0.7565, 0.7023], ["B", 0.58, 0.8897, 0.6987], ["O", 0.3958, 0.9056, 0.5231], ["O", 0.3178, 0.6741, 0.5385], ["O", 0.2366, 0.422, 0.4256], ["La", 0.0246, 0.7787, 0.6966], ["B", 0.2991, 0.0375, 0.6475], ["O", 0.2963, 0.8112, 0.6002], ["O", 0.239, 0.3125, 0.9002], ["O", 0.2579, 0.7909, 0.256], ["O", 0.6613, 0.3672, 0.5041], ["B", 0.7601, 0.4584, 0.4758], ["B", 0.3976, 0.4887, 0.8043], ["O", 0.06, 0.3556, 0.6687], ["O", 0.045, 0.3483, 0.7536], ["O", 0.156, 0.1328, 0.3796], ["O", 0.4627, 0.5343, 0.7598], ["O", 0.839, 0.0362, 0.5798], ["B", 0.7581, 0.2983, 0.7431], ["B", 0.1072, 0.3407, 0.4391], ["O", 0.033, 0.5595, 0.5479], ["O", 0.1939, 0.6996, 0.6768], ["O", 0.7918, 0.9389, 0.2705], ["O", 0.5693, 0.8413, 0.3071], ["O", 0.508, 0.2573, 0.381], ["La", 0.7034, 0.7232, 0.745], ["B", 0.5723, 0.2212, 0.8426], ["O", 0.8879, 0.028, 0.8086], ["O", 0.4902, 0.038, 0.3873], ["O", 0.8792, 0.2096, 0.2433], ["B", 0.3457, 0.233, 0.5886], ["O", 0.6935, 0.9543, 0.7307], ["O", 0.1725, 0.9752, 0.6628], ["La", 0.0225, 0.0397, 0.529], ["O", 0.9429, 0.8938, 0.7543], ["O", 0.0225, 0.3931, 0.4467], ["O", 0.2569, 0.1233, 0.5043], ["O", 0.1099, 0.1156, 0.7859], ["O", 0.9333, 0.0879, 0.3722], ["O", 0.2976, 0.321, 0.2896], ["O", 0.1243, 0.3725, 0.2551], ["O", 0.1998, 0.9612, 0.4392], ["O", 0.7281, 0.0065, 0.8659], ["B", 0.5636, 0.5949, 0.3025], ["B", 0.5261, 0.0612, 0.6528], ["O", 0.676, 0.524, 0.8059], ["La", 0.3797, 0.3575, 0.3706], ["O", 0.0712, 0.8394, 0.5388], ["O", 0.2791, 0.4819, 0.8096], ["B", 0.184, 0.2948, 0.2718], ["O", 0.7705, 0.3297, 0.6964], ["B", 0.6872, 0.8216, 0.2962], ["B", 0.5714, 0.4337, 0.8345], ["B", 0.9871, 0.0078, 0.7805], ["O", 0.8533, 0.4422, 0.4486], ["B", 0.7883, 0.7177, 0.6166], ["O", 0.787, 0.5914, 0.4737], ["O", 0.58, 0.3364, 0.8606], ["B", 0.4822, 0.1464, 0.4046], ["O", 0.7481, 0.827, 0.3446], ["B", 0.9899, 0.7834, 0.5764], ["O", 0.8558, 0.6095, 0.7504], ["O", 0.7115, 0.1194, 0.5408], ["B", 0.9, 0.6464, 0.2731], ["O", 0.2221, 0.7168, 0.4324], ["B", 0.7727, 0.0942, 0.7322], ["La", 0.2557, 0.5335, 0.7131], ["O", 0.6158, 0.8504, 0.4345], ["O", 0.0162, 0.8073, 0.3949], ["La", 0.3858, 0.657, 0.4424], ["La", 0.5203, 0.1412, 0.5355], ["B", 0.9593, 0.5562, 0.5856], ["La", 0.6542, 0.4058, 0.6416], ["B", 0.009, 0.2469, 0.2525], ["O", 0.586, 0.4727, 0.7095], ["O", 0.3808, 0.7404, 0.3596], ["La", 0.7031, 0.0214, 0.3775], ["O", 0.4698, 0.3323, 0.5753], ["B", 0.1464, 0.8038, 0.2659], ["O", 0.227, 0.2361, 0.5859], ["O", 0.8948, 0.8209, 0.5876], ["B", 0.2489, 0.7072, 0.6331], ["La", 0.0501, 0.6732, 0.4783], ["B", 0.7623, 0.035, 0.5418], ["O", 0.2962, 0.4633, 0.5595], ["O", 0.455, 0.6028, 0.3249], ["O", 0.0594, 0.1614, 0.2649], ["O", 0.1649, 0.9031, 0.2977], ["O", 0.4247, 0.1305, 0.4532], ["O", 0.0622, 0.2844, 0.5602], ["O", 0.7622, 0.9614, 0.501], ["O", 0.8027, 0.5253, 0.2541], ["La", 0.5698, 0.5252, 0.5157], ["B", 0.4638, 0.4593, 0.7162], ["B", 0.0588, 0.906, 0.4295], ["B", 0.768, 0.9377, 0.8308], ["O", 0.592, 0.5051, 0.3229], ["O", 0.4558, 0.4438, 0.8392], ["O", 0.3551, 0.4107, 0.6882], ["O", 0.7937, 0.2181, 0.4225], ["B", 0.9996, 0.2891, 0.7099], ["O", 0.4852, 0.1547, 0.8058], ["O", 0.638, 0.1616, 0.8656], ["O", 0.0554, 0.2016, 0.4441], ["B", 0.2889, 0.5756, 0.5724], ["H", 0.2354, 0.713, 0.2353], ["H", 0.7201, 0.4957, 0.2726], ["H", 0.867, 0.2852, 0.2351], ["H", 0.7668, 0.964, 0.2406], ["H", 0.5001, 0.087, 0.7909], ["H", 0.3321, 0.3618, 0.8882], ["H", 0.2411, 0.3408, 0.9333], ["H", 0.6456, 0.9438, 0.8824]]}, "definitions": "The barrier for holes is the channel's valence edge less the insulator's, and that for electrons is the insulator's conduction edge less the channel's. By our own rule, the glass's valence edge passes over one filled level for every 20 anions, which in oxides usually puts it 0.2 to 0.7 eV under the highest, and with nitrogen can put it further. Its conduction edge passes over up to as many empty levels that are spread over fewer than ten atoms.", "run_times": ["r²SCAN and HSE06 on the channel in our DFT code, 2 runs (3 to 12 atoms): 24 to 45 s each on 16 vCPUs (AMD EPYC, Intel Xeon).", "melt, quench and vibrations of the glass with PET-MAD, 6 runs (115 atoms): 2,564 to 2,788 s each on 4 vCPUs (AMD EPYC).", "r²SCAN relaxation of the glass in our DFT code, 6 runs (115 atoms): 233 to 749 s each on 16 vCPUs (AMD EPYC).", "levels of the glass in our DFT code, once with HSE06 and twice with dielectric-dependent PBE0, 6 runs (115 atoms): 263 to 948 s each on 16 vCPUs (AMD EPYC, Intel Xeon).", "melt and quench of the film with PET-MAD, 16 runs (147 atoms): 2,411 to 3,089 s each on 4 vCPUs (AMD EPYC).", "relaxation of the sheet on the film with PET-MAD and D3, 16 runs (183 atoms): 415 to 739 s each on 4 vCPUs (AMD EPYC).", "r²SCAN+rVV10 relaxation of the stack in our DFT code, 16 runs (183 atoms): 76 to 324 s each on 16 vCPUs (AMD EPYC, Intel Xeon)."]}